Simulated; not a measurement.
{"series": "Core levels after adsorption of SiHCl3 on monoclinic ZrO₂(-111)", "what_changes": "how the surface is ended", "about": "These values are gathered from the members' own records, and the series may have further members that aren't given here. A pair of members is compared in the methods that have both. The methods disagree on it if two put it in opposite orders, each by more than any stated margin, and it's otherwise too close to tell if one is within that margin. Signs are counted likewise. A percentage is null where the mean size is within the margin. Agreement between methods doesn't show that they're right.", "quantities": [{"quantity": "Si 2p3/2 binding energy from the clean face's vacuum level, in eV", "methods_and_checks": ["Plane-wave PAW DFT in VASP 6.6.1, as the difference of total energies with and without a core hole, corrected on a surface for the hole's periodic images. Each functional takes the same structure, which r²SCAN+rVV10 in our DFT code relaxed, mostly from a learned potential's proposal. Each element's binding energies are tied to one measured line, so the functionals' agreement on their size shows little, and it's their changes between members that test them. The runs have a frozen core, and on our test molecules r²SCAN's 2p shifts of Al, Si, P and S were on average 6 to 7% larger than all-electron PySCF's, by up to 0.6 eV, and some metals' were off by as large a share or more. A small shift whose initial- and final-state parts nearly cancel can be off by a larger one. A member with unlike atoms of an element gives the sort that its note names. Unless the quantity names an element, that atom can be of another element from one member to the next, as the one that binds comes first. Outside metals each face has its own zero, its vacuum level, so a change of binding energy between faces includes that of their potentials, and spectra wouldn't show it as it stands. Members can differ in their site and coverage, and their own records have the known errors."], "members": [{"member": "bare monoclinic ZrO₂(-111)", "note": "2p3/2 of Si in SiHCl3, bonded to H and 3 Cl, and to O of the surface; its sort is unchecked against measurements", "r²SCAN": 108.03, "HSE06": 108.18, "PBEsol": 107.81}, {"member": "hydroxylated monoclinic ZrO₂(-111), with 4.5 bridging OH per nm²", "note": "2p3/2 of Si in SiHCl3, bonded to H and 3 Cl, and to 2 O of the surface; its sort is unchecked against measurements", "r²SCAN": 106.84, "HSE06": 106.95, "PBEsol": 106.65}], "agreement": {"margin": 0.1, "all methods": {"on_each_member's_sign": {"agree": 2, "disagree": 0}, "on_each_pair's_order": {"agree": 1, "disagree": 0}}, "HSE06 against r²SCAN": {"on_each_member's_sign": {"agree": 2, "disagree": 0}, "on_each_pair's_order": {"agree": 1, "disagree": 0}, "mean_difference": 0.13, "mean_absolute_difference_as_percent_of_the_mean_size": 0.1, "mean_absolute_difference_in_changes_between_members_as_percent_of_their_mean_size": 3.4}, "PBEsol against r²SCAN": {"on_each_member's_sign": {"agree": 2, "disagree": 0}, "on_each_pair's_order": {"agree": 1, "disagree": 0}, "mean_difference": -0.205, "mean_absolute_difference_as_percent_of_the_mean_size": 0.2, "mean_absolute_difference_in_changes_between_members_as_percent_of_their_mean_size": 2.5}}}, {"quantity": "shift from free SiHCl3's Si bonded to H and 3 Cl, in eV", "methods_and_checks": ["Plane-wave PAW DFT in VASP 6.6.1, as the difference of total energies with and without a core hole, corrected on a surface for the hole's periodic images. Each functional takes the same structure, which r²SCAN+rVV10 in our DFT code relaxed, mostly from a learned potential's proposal. Each element's binding energies are tied to one measured line, so the functionals' agreement on their size shows little, and it's their changes between members that test them. The runs have a frozen core, and on our test molecules r²SCAN's 2p shifts of Al, Si, P and S were on average 6 to 7% larger than all-electron PySCF's, by up to 0.6 eV, and some metals' were off by as large a share or more. A small shift whose initial- and final-state parts nearly cancel can be off by a larger one. A member with unlike atoms of an element gives the sort that its note names. Unless the quantity names an element, that atom can be of another element from one member to the next, as the one that binds comes first. Outside metals each face has its own zero, its vacuum level, so a change of binding energy between faces includes that of their potentials, and spectra wouldn't show it as it stands. Members can differ in their site and coverage, and their own records have the known errors."], "members": [{"member": "bare monoclinic ZrO₂(-111)", "note": "2p3/2 of Si in SiHCl3, bonded to H and 3 Cl, and to O of the surface; counted from free SiHCl3's Si bonded to H and 3 Cl; its sort is unchecked against measurements", "r²SCAN": -1.52, "HSE06": -1.43, "PBEsol": -1.57}, {"member": "hydroxylated monoclinic ZrO₂(-111), with 4.5 bridging OH per nm²", "note": "2p3/2 of Si in SiHCl3, bonded to H and 3 Cl, and to 2 O of the surface; counted from free SiHCl3's Si bonded to H and 3 Cl; its sort is unchecked against measurements", "r²SCAN": -2.71, "HSE06": -2.65, "PBEsol": -2.73}], "agreement": {"margin": 0.1, "all methods": {"on_each_member's_sign": {"agree": 2, "disagree": 0}, "on_each_pair's_order": {"agree": 1, "disagree": 0}}, "HSE06 against r²SCAN": {"on_each_member's_sign": {"agree": 2, "disagree": 0}, "on_each_pair's_order": {"agree": 1, "disagree": 0}, "mean_difference": 0.075, "mean_absolute_difference_as_percent_of_the_mean_size": 3.5, "mean_absolute_difference_in_changes_between_members_as_percent_of_their_mean_size": 2.5}, "PBEsol against r²SCAN": {"on_each_member's_sign": {"agree": 2, "disagree": 0}, "on_each_pair's_order": {"agree": 1, "disagree": 0}, "mean_difference": -0.035, "mean_absolute_difference_as_percent_of_the_mean_size": 1.7, "mean_absolute_difference_in_changes_between_members_as_percent_of_their_mean_size": 2.5}}}, {"quantity": "Cl 2p3/2 binding energy from the clean face's vacuum level, in eV", "methods_and_checks": ["Plane-wave PAW DFT in VASP 6.6.1, as the difference of total energies with and without a core hole, corrected on a surface for the hole's periodic images. Each functional takes the same structure, which r²SCAN+rVV10 in our DFT code relaxed, mostly from a learned potential's proposal. Each element's binding energies are tied to one measured line, so the functionals' agreement on their size shows little, and it's their changes between members that test them. The runs have a frozen core, and on our test molecules r²SCAN's 2p shifts of Al, Si, P and S were on average 6 to 7% larger than all-electron PySCF's, by up to 0.6 eV, and some metals' were off by as large a share or more. A small shift whose initial- and final-state parts nearly cancel can be off by a larger one. A member with unlike atoms of an element gives the sort that its note names. Unless the quantity names an element, that atom can be of another element from one member to the next, as the one that binds comes first. Outside metals each face has its own zero, its vacuum level, so a change of binding energy between faces includes that of their potentials, and spectra wouldn't show it as it stands. Members can differ in their site and coverage, and their own records have the known errors."], "members": [{"member": "bare monoclinic ZrO₂(-111)", "note": "2p3/2 of Cl in SiHCl3, bonded to Si, and to Zr of the surface; the mean of 1 at 204.51 and 1 at 204.97 in r²SCAN; its sort is unchecked against measurements", "r²SCAN": 204.74, "HSE06": 204.77, "PBEsol": 204.73}, {"member": "hydroxylated monoclinic ZrO₂(-111), with 4.5 bridging OH per nm²", "note": "2p3/2 of Cl in SiHCl3, bonded to Si, and to Zr of the surface; its sort is unchecked against measurements", "r²SCAN": 203.25, "HSE06": 203.26, "PBEsol": 203.31}], "agreement": {"margin": 0.1, "all methods": {"on_each_member's_sign": {"agree": 2, "disagree": 0}, "on_each_pair's_order": {"agree": 1, "disagree": 0}}, "HSE06 against r²SCAN": {"on_each_member's_sign": {"agree": 2, "disagree": 0}, "on_each_pair's_order": {"agree": 1, "disagree": 0}, "mean_difference": 0.02, "mean_absolute_difference_as_percent_of_the_mean_size": 0.0, "mean_absolute_difference_in_changes_between_members_as_percent_of_their_mean_size": 1.3}, "PBEsol against r²SCAN": {"on_each_member's_sign": {"agree": 2, "disagree": 0}, "on_each_pair's_order": {"agree": 1, "disagree": 0}, "mean_difference": 0.025, "mean_absolute_difference_as_percent_of_the_mean_size": 0.0, "mean_absolute_difference_in_changes_between_members_as_percent_of_their_mean_size": 4.7}}}, {"quantity": "shift from free SiHCl3's Cl bonded to Si, in eV", "methods_and_checks": ["Plane-wave PAW DFT in VASP 6.6.1, as the difference of total energies with and without a core hole, corrected on a surface for the hole's periodic images. Each functional takes the same structure, which r²SCAN+rVV10 in our DFT code relaxed, mostly from a learned potential's proposal. Each element's binding energies are tied to one measured line, so the functionals' agreement on their size shows little, and it's their changes between members that test them. The runs have a frozen core, and on our test molecules r²SCAN's 2p shifts of Al, Si, P and S were on average 6 to 7% larger than all-electron PySCF's, by up to 0.6 eV, and some metals' were off by as large a share or more. A small shift whose initial- and final-state parts nearly cancel can be off by a larger one. A member with unlike atoms of an element gives the sort that its note names. Unless the quantity names an element, that atom can be of another element from one member to the next, as the one that binds comes first. Outside metals each face has its own zero, its vacuum level, so a change of binding energy between faces includes that of their potentials, and spectra wouldn't show it as it stands. Members can differ in their site and coverage, and their own records have the known errors."], "members": [{"member": "bare monoclinic ZrO₂(-111)", "note": "2p3/2 of Cl in SiHCl3, bonded to Si, and to Zr of the surface; the mean of 1 at -2.09 and 1 at -1.63 in r²SCAN; counted from free SiHCl3's Cl bonded to Si; its sort is unchecked against measurements", "r²SCAN": -1.86, "HSE06": -1.83, "PBEsol": -1.86}, {"member": "hydroxylated monoclinic ZrO₂(-111), with 4.5 bridging OH per nm²", "note": "2p3/2 of Cl in SiHCl3, bonded to Si, and to Zr of the surface; counted from free SiHCl3's Cl bonded to Si; its sort is unchecked against measurements", "r²SCAN": -3.35, "HSE06": -3.33, "PBEsol": -3.28}], "agreement": {"margin": 0.1, "all methods": {"on_each_member's_sign": {"agree": 2, "disagree": 0}, "on_each_pair's_order": {"agree": 1, "disagree": 0}}, "HSE06 against r²SCAN": {"on_each_member's_sign": {"agree": 2, "disagree": 0}, "on_each_pair's_order": {"agree": 1, "disagree": 0}, "mean_difference": 0.025, "mean_absolute_difference_as_percent_of_the_mean_size": 1.0, "mean_absolute_difference_in_changes_between_members_as_percent_of_their_mean_size": 0.7}, "PBEsol against r²SCAN": {"on_each_member's_sign": {"agree": 2, "disagree": 0}, "on_each_pair's_order": {"agree": 1, "disagree": 0}, "mean_difference": 0.035, "mean_absolute_difference_as_percent_of_the_mean_size": 1.3, "mean_absolute_difference_in_changes_between_members_as_percent_of_their_mean_size": 4.7}}}, {"quantity": "shift from the substrate's own line, of a surface atom that the species has changed, in eV", "methods_and_checks": ["Plane-wave PAW DFT in VASP 6.6.1, as the difference of total energies with and without a core hole, corrected on a surface for the hole's periodic images. Each functional takes the same structure, which r²SCAN+rVV10 in our DFT code relaxed, mostly from a learned potential's proposal. Each element's binding energies are tied to one measured line, so the functionals' agreement on their size shows little, and it's their changes between members that test them. The runs have a frozen core, and on our test molecules r²SCAN's 2p shifts of Al, Si, P and S were on average 6 to 7% larger than all-electron PySCF's, by up to 0.6 eV, and some metals' were off by as large a share or more. A small shift whose initial- and final-state parts nearly cancel can be off by a larger one. A member with unlike atoms of an element gives the sort that its note names. Unless the quantity names an element, that atom can be of another element from one member to the next, as the one that binds comes first. Outside metals each face has its own zero, its vacuum level, so a change of binding energy between faces includes that of their potentials, and spectra wouldn't show it as it stands. Members can differ in their site and coverage, and their own records have the known errors."], "members": [{"member": "bare monoclinic ZrO₂(-111)", "note": "3d5/2 of surface Zr bonded to 6 O, and to Cl of the species; its sort is unchecked against measurements", "r²SCAN": 0.11, "HSE06": 0.12, "PBEsol": 0.08}, {"member": "hydroxylated monoclinic ZrO₂(-111), with 4.5 bridging OH per nm²", "note": "3d5/2 of surface Zr bonded to 6 O, and to Cl of the species; its sort is unchecked against measurements", "r²SCAN": 0.18, "HSE06": 0.18, "PBEsol": 0.16}], "agreement": {"margin": 0.1, "all methods": {"on_each_member's_sign": {"agree": 1, "disagree": 0, "too_close_to_tell": 1}, "on_each_pair's_order": {"agree": 0, "disagree": 0, "too_close_to_tell": 1}}, "HSE06 against r²SCAN": {"on_each_member's_sign": {"agree": 2, "disagree": 0}, "on_each_pair's_order": {"agree": 0, "disagree": 0, "too_close_to_tell": 1}, "mean_difference": 0.005, "mean_absolute_difference_as_percent_of_the_mean_size": 3.4, "mean_absolute_difference_in_changes_between_members_as_percent_of_their_mean_size": null}, "PBEsol against r²SCAN": {"on_each_member's_sign": {"agree": 1, "disagree": 0, "too_close_to_tell": 1}, "on_each_pair's_order": {"agree": 0, "disagree": 0, "too_close_to_tell": 1}, "mean_difference": -0.025, "mean_absolute_difference_as_percent_of_the_mean_size": 17.2, "mean_absolute_difference_in_changes_between_members_as_percent_of_their_mean_size": null}}}]}